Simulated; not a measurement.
{"step": "Al(CH3)2Cl2* → Al(CH3)Cl2* + CH3*", "face": "CoAl(110)", "about": "Part of a network of reactions for the thermal atomic layer deposition of CoAl on itself. The slab was cut from the crystal at rev-vdW-DF2's lattice (a = 2.839 Å), and is 6.2 Å thick, with its lowest 50% of atoms held and Al and Co outermost. It's the face that NiAl and RhAl have lowest in rev-vdW-DF2, and its surface energy is 5% above that of CoAl's own lowest, (210), at the middle of the film's range of chemical potentials. In rev-vdW-DF2's tests of this slab with Cl, CO and an adatom, a finer k-mesh than the energies' moved an energy of adsorption by up to 0.02 eV (0.8%), a wider cell (where the site was the same) by 0.006 eV (0.3%), and more held layers by 0.04 eV (1.9%), where the percentages are of those energies' mean size. The clean slab has no moment in rev-vdW-DF2, but r²SCAN+rVV10 has a magnetic state that is 41 meV an atom lower, which isn't used.", "method": "Plane-wave PAW DFT in our DFT code. rev-vdW-DF2 made the structures and vibrations, from starts that learned potentials proposed, and r²SCAN+rVV10, optB88-vdW and RPBE are single points on those structures. optB88-vdW is close kin to rev-vdW-DF2, so their agreement shows little, and RPBE has no dispersion, so it binds large fragments too weakly. A star marks what is adsorbed. Each fragment is alone in its cell on a clean face, where a film that grows is crowded and rough. Energies are electronic, with no zero-point energy unless they say so. The slab is Al32Co32, with its lowest 32 atoms held, in a cell of 0.91 nm² by 22.5 Å, with a dipole correction. Its k-mesh is 2×2 shifted for structures and 3×3 shifted for energies, which are extrapolated from a Gaussian smearing of 0.2 eV. Each energy had a search for lower electronic states. rev-vdW-DF2's also tested for a magnet, and the other methods have spin only where it found one. Wavenumbers are with the slab held still, so by the reduced mass the stretch of a bond to one of its atoms is too low, by up to about half where that atom is much the lighter. Reactants and products are each at their lowest found, and apart, from runs that aren't among those timed here. Atoms count as bonded within 1.22 times the sum of their covalent radii plus 0.1 Å, and hollows of different stacking aren't told apart.", "search": "The learned potential PET-MAD began 36 scans and 80 guesses with the bonds half made, and refined the lowest, which it also tried at 24 other places. Another learned potential climbed from 32 copies of the lowest tops. DFT tried 2 of the lowest paths, and a lower one may exist. Moves between sites and conformers are taken to be faster than the step. One calculator jumped between all these structures, which is the likely cause of any warning on its trajectory's energy.", "known_errors": ["Against 15 barriers of small molecules on Ru, Rh, Ir and NiAl, derived from measurements (three are those of functionals that match molecular beams, one of them RPBE), the mean absolute error was 0.41 eV (46% of the mean size) in rev-vdW-DF2, 0.50 (55%) in r²SCAN+rVV10, 0.35 (39%) in optB88-vdW and 0.16 (18%) in RPBE. On average rev-vdW-DF2 put the 7 from the gas 0.56 eV (77%) too low, the 5 splittings on the surface 0.29 eV (31%) too low and the 3 recombinations 0.28 eV (22%) too high. In rev-vdW-DF2, 29 differences between them of over 0.2 eV (0.87 on average) were 58% off, and 86% had the right sign. So rev-vdW-DF2 missed our pass mark (0.2 eV and 25%, with differences under 50% off and 85% right in sign). RPBE met it. Trends between faces are barely tested. No measured case had a halogen, a precursor or a large ligand, or was on Mo or a silicide.", "In all 26 whole reactions that were checked against tabulated enthalpies (of metal halides, carbonyls and RuO₄), all four methods put the way from the gaseous precursor to the film too far uphill, by a mean 1.6 to 1.9 eV a molecule (47% to 57% of the mean size). Their spread doesn't show this error, and how it's shared among the steps is unknown.", "A random 162 steps were searched again on PET-MAD alone, about three times as hard and from another seed. In rev-vdW-DF2 its top was over 0.1 eV lower (about 14% of a typical barrier) in 24, and that much higher in 11. Only 10 of the lower ones were converged saddles that lead to the products, and those were at most 0.5 eV lower.", "As a test of the program alone, VASP made r²SCAN+rVV10 single points on the same structures for 1099 steps of smaller fragments without spin. Its barriers differed from our DFT code's by a mean 0.004 eV (0.6% of their mean size), and by at most 0.03."], "outcome": "On the lowest proposed path DFT found no saddle, and its start relaxed straight to the products. The top is no stationary point: DFT relaxed it with its reacting coordinates held where PET-MAD's path was highest, and with springs on any other bond within the adsorbate that was about to part.", "top_above_the_reactants_eV": {"r²SCAN+rVV10": 0.08, "optB88-vdW": 0.35, "RPBE": 0.3}, "reaction_energy_eV": {"rev-vdW-DF2": -0.06, "r²SCAN+rVV10": -0.02, "optB88-vdW": -0.07, "RPBE": -0.21, "range": "0.19 eV, of values near zero (0.05 eV without RPBE)", "signs": "too near zero to tell"}, "rates": {"about": "By transition-state theory, at kT/h over the highest in free energy of the top and the two sides, with no tunnelling, diffusion or count of equivalent paths. Where two fragments meet, a constant is per site, and is to be multiplied by both coverages. The adsorbate's atoms vibrate harmonically on a rigid slab, with imaginary modes and those under 50 cm⁻¹ raised to that, which understates the entropy of what is loosely bound.", "°C": [200, 300, 400], "forward": {"rev-vdW-DF2_zero_point_change_to_the_top_eV": -0.04, "rev-vdW-DF2_prefactor_over_the_top_at_300_°C_per_s": "2.9e+11", "log10_rate_constant_per_s": {"rev-vdW-DF2": [9.9, 10.1, 10.3], "r²SCAN+rVV10": [11.1, 11.1, 11.1], "optB88-vdW": [8.2, 8.7, 9.1], "RPBE": [8.8, 9.2, 9.5], "range": [2.9, 2.4, 2.0], "range_without_RPBE": [2.9, 2.4, 2.0]}}, "backward": {"rev-vdW-DF2_zero_point_change_to_the_top_eV": -0.01, "rev-vdW-DF2_prefactor_over_the_top_at_300_°C_per_s": "5.2e+11", "log10_rate_constant_per_s": {"rev-vdW-DF2": [9.1, 9.5, 9.8], "r²SCAN+rVV10": [10.8, 10.9, 11.0], "optB88-vdW": [7.4, 8.1, 8.6], "RPBE": [6.4, 7.3, 7.9], "range": [4.4, 3.6, 3.1], "range_without_RPBE": [3.4, 2.8, 2.4]}}}, "in_rev-vdW-DF2": {"apart": {"Al(CH3)2Cl2*": "Al to 2 Al and 2 Co; Cl to 1 Al and 2 Co (×2)", "Al(CH3)Cl2*": "Al to 1 Al and 1 Co; Cl to 1 Al; Cl to 1 Co", "CH3*": "C to 1 Al and 2 Co"}, "along_the_path": {"top": {"eV_against_the_top_on_the_structures_mesh": 0.0, "parting_Al1–C6_Å": 3.07, "bonded": "Al to 2 Al and 2 Co; C to 2 Co (×2); H to 1 Co (×2); Cl to 1 Al"}, "after": {"eV_against_the_top_on_the_structures_mesh": -0.37, "parting_Al1–C6_Å": 2.85, "bonded": "Al to 2 Al and 2 Co; C to 1 Al and 2 Co (×2); H to 1 Co (×2)"}}, "at_the_top": {"bonds_to_the_slab_Å": {"Al1–Co(s)": [2.29, 2.5], "Al1–Al(s)": [2.66, 2.97], "C2–Co(s)": [2.09, 2.3], "H4–Co(s)": [1.71], "C6–Co(s)": [2.1, 2.19], "H8–Co(s)": [1.72], "Cl10–Al(s)": [2.49]}, "own_bonds_Å": {"Al1–C2": 2.42, "C2–H4": 1.19, "C6–H8": 1.18, "Al1–Cl10": 2.52, "Al1–Cl11": 2.12}, "bader_charge_e": -0.64, "bader_charges_e": {"Al1": 1.81, "C2": -0.51, "C6": -0.44, "Cl10": -0.77, "Cl11": -0.8}, "work_function_eV": {"clean": 5.0, "with_it": 4.96}, "d_band_centre_of_the_bonded_atoms_when_clean_eV": -0.72, "largest_move_of_a_slab_atom_Å": 0.24, "wavenumbers_cm-1": "71i 44 66 78 82 132 139 179 198 226 241 255 370 384 394 396 544 663 714 803 865 1206 1236 1355 1375 1496 1513 2024 2164 2859 2895 2912 2957", "structure_Å": "Al1 0.00 0.00 1.82; C2 1.60 1.81 1.68; H3 2.26 1.22 2.34; H4 2.28 2.79 1.59; H5 0.84 2.26 2.35; C6 -1.67 -2.57 1.65; H7 -2.37 -1.97 2.25; H8 -2.24 -3.61 1.63; H9 -0.85 -2.83 2.34; Cl10 -1.90 1.63 2.14; Cl11 0.40 -0.56 3.82; Al(s) -1.60 0.76 -0.17; Al(s) 1.74 -1.55 -0.03; Co(s) 0.97 0.86 -0.07; Co(s) -0.78 -1.57 0.03; Co(s) 2.47 2.99 -0.10; Co(s) -2.28 -3.76 -0.08"}}, "doubts": ["Some of these results are doubtful; see the notes after them."], "notes_on_the_results": {"doubts": ["Al(CH3)2Cl2* is 0.56 eV higher in rev-vdW-DF2 in the lowest pose found with no bond past the usual limit.", "Al(CH3)2Cl2* has a pose 0.15 eV lower in rev-vdW-DF2 that counts as broken, though its Al–C distance is only 2.85 Å, so its energy depends on where a bond is taken to end."]}, "run_times": ["a search for a fragment's poses with the learned potential PET-MAD (75 atoms): 583 s on 16 vCPUs (AMD EPYC).", "a search for a step's saddles with the learned potential PET-MAD (75 atoms): 2,276 s on 16 vCPUs (Intel Xeon).", "rev-vdW-DF2 search for a saddle and its ends in our DFT code, with the learned potential PET-MAD choosing the steps (75 atoms): 535 s on 16 vCPUs (AMD EPYC).", "rev-vdW-DF2 relaxation of a slab in our DFT code (64 atoms): 17 s on 16 vCPUs (AMD EPYC).", "rev-vdW-DF2 single point on a slab in our DFT code, with a search for lower electronic states, 3 runs (64 to 75 atoms): 11 to 526 s each on 16 vCPUs (AMD EPYC).", "r²SCAN+rVV10 single point on a slab in our DFT code, with a search for lower electronic states, 2 runs (64 to 75 atoms): 62 to 94 s each on 16 vCPUs (AMD EPYC).", "optB88-vdW single point on a slab in our DFT code, with a search for lower electronic states, 2 runs (64 to 75 atoms): 23 to 53 s each on 16 vCPUs (AMD EPYC).", "RPBE single point on a slab in our DFT code, with a search for lower electronic states, 2 runs (64 to 75 atoms): 15 to 34 s each on 16 vCPUs (AMD EPYC).", "searches for saddles and their ends with a learned potential, and not DFT (75 atoms): 24 s on one shared H100.", "rev-vdW-DF2 force constants of an adsorbate by finite differences in our DFT code, 2 runs (75 atoms): 328 to 442 s each on 16 vCPUs (AMD EPYC)."]}